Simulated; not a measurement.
{"formula": "Li2Mn(SO4)2·2H2O", "space_group": "P2_1/c", "property": "magnetic ground state among collinear orders", "method": {"name": "r²SCAN+U+rVV10 (U = 1.7 eV on Mn)", "program": "dft", "known_error": "On oxides and halides with a U in our tests, it told rightly whether a magnet has a net moment or is an antiferromagnet in 158 of 184, missed measured ordered moments by 0.3 μB on average, and gave an order to 10 of 11 that really have none. Its competing phases and elements may have used any of our builds. Put on one zero, their energies agreed within 0.13 meV per atom in nine of ten, but about one magnetic run in fifty ended in another state."}, "notes": ["The moments are spins alone, and a site's is that within a sphere whose radius is about 0.4 of its atom's shortest bond.", "In our tests on oxides of divalent Mn or Ni, the gap in r²SCAN with a U was mostly too narrow, by up to 1.8 eV."], "caution": "Some of these results are doubtful; see the notes after them.", "structure": {"cell": {"a": 5.316, "b": 13.074, "c": 5.467, "beta": 97.61}, "sites": [["Li", "4e", 0.3449, 0.1157, 0.6799], ["Mn", "2a", 0, 0, 0], ["H", "4e", 0.1193, 0.2029, 0.9928], ["H", "4e", 0.3529, 0.1518, 0.1497], ["S", "4e", 0.2311, 0.6153, 0.0194], ["O", "4e", -0.0094, 0.672, 0.9958], ["O", "4e", 0.2236, 0.1407, 0.0044], ["O", "4e", 0.2237, 0.5313, 0.2025], ["O", "4e", 0.273, 0.5694, 0.7773], ["O", "4e", 0.4532, 0.6811, 0.0936]], "relaxed_in": "r²SCAN+U+rVV10 (U = 1.7 eV on Mn)", "starting_structure": "a calculated one from the Alexandria database"}, "values": {"magnetic_order": "antiferromagnetic", "kind_of_order_is_decided_in_this_method": true, "net_moment_μB_per_formula_unit": 0.0, "site_moments_μB": {"Mn": [4.28, -4.28]}, "list_of_orders": [{"order": "the ground state's order (spins opposed in none of the Mn–Mn pairs at 5.32 Å, all at 5.47 Å, half at 7.09 Å and all at 7.10 Å)", "energy_meV_per_magnetic_atom": -1.9}, {"order": "spins opposed in all of the Mn–Mn pairs at 5.32 Å, all at 5.47 Å, half at 7.09 Å and none at 7.10 Å", "energy_meV_per_magnetic_atom": -1.8}, {"order": "spins opposed in all of the Mn–Mn pairs at 5.32 Å, none at 5.47 Å, all at 7.09 Å and all at 7.10 Å", "energy_meV_per_magnetic_atom": -0.1}, {"order": "spins opposed in all of the Mn–Mn pairs at 5.32 Å, none at 5.47 Å, half at 7.09 Å and all at 7.10 Å", "energy_meV_per_magnetic_atom": -0.1}, {"order": "parallel spins", "energy_meV_per_magnetic_atom": 0}]}, "ground_state": {"method": "r²SCAN+U+rVV10", "program": "dft", "energy_above_hull_meV_per_atom": 9}, "notes_on_the_results": {"notes": ["By their coarse meshes of k-points, the list's energies can be several meV off.", "Spins are parallel out to 5.32 Å, and opposed in all of the Mn–Mn pairs at 5.47 Å and in half at 7.09 Å. The spins form (001) layers 2.7 Å apart, two up and two down.", "This is the lowest state found from eight collinear starts. The list's distances and energies, per Mn, are from rougher runs with fewer k-points, on the structure relaxed from parallel spins. With the full k-points, and relaxed only where that promised a gain, this state lies 1.9 meV per Mn below parallel spins. Relaxing this order promised next to no gain, so its structure is the one to which the parallel start relaxed. The list leaves out further states, from −0.1 up."]}}